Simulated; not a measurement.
{"formula": "Cs2LiAl3F12", "space_group": "R-3m", "property": "lattice thermal conductivity", "of": {"temperature_K": 300}, "method": {"name": "the phonons' Boltzmann equation with three-phonon, four-phonon and isotope scattering, and wave-like tunnelling between branches, on forces from r²SCAN", "program": "The DFT code, phono3py 4.13 and FourPhonon 1.3, with our own scripts for the force constants", "known_error": "In our test of r²SCAN near 300 K on 44 crystals that are bonded in three dimensions, it lay typically 13% above single crystals' measured values and 50% above polycrystals', and one in ten was off by a factor of 2."}, "notes": ["The conductivity is a mean over directions, for the perfect lattice as it is at 0 K, whether or not that survives to this temperature.", "The force constants were fitted to the forces in 78 randomly displaced supercells, with Born charges found by perturbation theory with r²SCAN.", "The strongest bonds set the cubic forces' share, which says little of a loosely held atom.", "The carriers' medians are weighted by the heat that each mode carries, and that of the free path needn't be the product of the other two. These medians follow whichever modes still carry the heat, so more scattering can raise them.", "The carriers' speed along a direction is only its part that way, and the figures that name no direction are of the mean.", "Branches are counted from the lowest at each wavevector.", "The phonons' mesh has 441 wavevectors, and a listed mode's share of the heat is that of all its equivalent wavevectors together. The modes nearest Γ also stand for the longer waves that the mesh misses, so their shares, and those of the lowest frequencies, depend on the mesh. The four-phonon rates are sampled at random, so the lifetime and share of a mode that is scattered mostly that way can be far off.", "Tunnelling between branches is in the conductivity, and is left out of the shares of the heat and of the medians.", "An element's sites are numbered in the order in which the structure lists them.", "Wavevectors q are in the reciprocal axes of the conventional cell.", "The remaining notes are on the crystal's structure and ground state.", "The gap of a halide in r²SCAN is typically 25 to 35% too narrow, by our tests."], "values": {"conductivity_W_per_m_K": 1.9, "conductivity_by_axis_W_per_m_K": {"a": 2.4, "b": 2.4, "c": 0.94}, "isotopically_pure_conductivity_W_per_m_K": 1.9, "conductivity_in_100_nm_grains_W_per_m_K": 1.8, "conductivity_by_axis_within_one_100_nm_grain_W_per_m_K": {"a": 2.3, "b": 2.3, "c": 0.83}, "frequency_below_which_heat_is_carried_in_100_nm_grains_cm-1": {"50%": 140, "90%": 532}, "percent_of_heat_by_the_lowest_three_branches_in_100_nm_grains": 21, "lattice_thermal_diffusivity_mm2_per_s": 0.79, "isochoric_heat_capacity_MJ_per_m3_K": 2.42, "heat_carriers": {"median_free_path_nm": 2.6, "median_speed_km_per_s": 2.4, "median_lifetime_ps": 1.1, "percent_of_heat_capacity_that_carries_half_the_heat": 6.4}, "heat_carriers_along_the_best_direction": {"median_speed_km_per_s": 1.9, "median_lifetime_ps": 1.1, "percent_of_heat_capacity_that_carries_half_the_heat": 3.4}, "heat_carriers_along_the_worst_direction": {"median_speed_km_per_s": 1.3, "median_lifetime_ps": 3.6, "percent_of_heat_capacity_that_carries_half_the_heat": 0.95}, "frequency_below_which_heat_is_carried_cm-1": {"50%": 129, "90%": 528}, "percent_of_heat_by_frequency_cm-1": {"0 to 100": 42, "100 to 200": 20, "200 to 300": 5, "300 to 400": 10, "400 to 500": 9, "500 to 600": 10, "over 600": 4}, "percent_of_heat_by_branch": {"1": 7, "2": 11, "3": 9, "4": 1, "5": 1, "6": 1, "7 to 54": 72}, "modes_that_carry_the_most_heat": [{"branch": 2, "at": "q = (1/7, 0, 0)", "equivalent_wavevectors": 6, "frequency_cm-1": 24, "speed_km_per_s": 2.4, "lifetime_ps": 22, "percent_of_heat": 4.0}, {"branch": 3, "at": "q = (1/7, 0, 0)", "equivalent_wavevectors": 6, "frequency_cm-1": 40, "speed_km_per_s": 3.4, "lifetime_ps": 9.0, "percent_of_heat": 3.3}, {"branch": 3, "at": "q = (0, 0, 1/3)", "equivalent_wavevectors": 2, "frequency_cm-1": 28, "speed_km_per_s": 4.2, "lifetime_ps": 16, "percent_of_heat": 2.4}, {"branch": 2, "at": "q = (0, 1/7, 1/3)", "equivalent_wavevectors": 6, "frequency_cm-1": 27, "speed_km_per_s": 2.3, "lifetime_ps": 13, "percent_of_heat": 1.8}, {"branch": 1, "at": "q = (1/7, 0, 0)", "equivalent_wavevectors": 6, "frequency_cm-1": 19, "speed_km_per_s": 2.4, "lifetime_ps": 8.4, "percent_of_heat": 1.5}, {"branch": 1, "at": "q = (1/7, 0, 1/3)", "equivalent_wavevectors": 6, "frequency_cm-1": 29, "speed_km_per_s": 2.4, "lifetime_ps": 9.1, "percent_of_heat": 1.3}, {"branch": 1, "at": "q = (0, 1/7, 1/3)", "equivalent_wavevectors": 6, "frequency_cm-1": 25, "speed_km_per_s": 1.9, "lifetime_ps": 12, "percent_of_heat": 1.2}, {"branch": 2, "at": "q = (1/7, 0, 1/3)", "equivalent_wavevectors": 6, "frequency_cm-1": 29, "speed_km_per_s": 2.0, "lifetime_ps": 11, "percent_of_heat": 1.1}], "heat_capacity_weighted_anharmonic_linewidth_percent_of_frequency": 3.7, "cubic_forces_at_classical_thermal_displacements_percent_of_harmonic": 16, "four_phonon_percent_of_heat_carrying_phonons_scattering": 18, "tunnelling_percent_of_conductivity": 26}, "structure": {"cell": {"a": 6.974, "c": 17.488}, "sites": [["Cs", "6c", 0, 0, 0.373], ["Li", "3a", 0, 0, 0], ["Al", "9d", 0.5, 0, 0.5], ["F", "18h", 0.1255, 0.8745, 0.1821], ["F", "18h", 0.1385, 0.8615, 0.9317]], "relaxed_in": "r²SCAN", "starting_structure": "a measured one from the Crystallography Open Database"}, "ground_state": {"method": "r²SCAN", "program": "dft", "energy_above_hull_meV_per_atom": 0, "magnetic_order": "none"}, "notes_on_the_results": {"notes": ["The conductivity would be 19% higher without four-phonon scattering, and 1% lower in the relaxation-time approximation.", "Our own correction for the longest sound waves, which phono3py's mesh samples poorly, gives 5% of the conductivity.", "The grains' walls are taken to scatter every phonon. The conductivity in grains includes 0.50 W/(m K) of tunnelling, which was calculated again with the walls' scattering added to the modes' widths. The values by axis within one grain include tunnelling.", "Tunnelling isn't calculated again for the mean values without four-phonon scattering and with one isotope of each element, but is held at 0.50 W/(m K).", "By the fitted force constants, the lowest optical mode at Γ is 58 cm⁻¹, moving the atoms mostly perpendicular to c, with 98% of its kinetic energy on Cs; and the lowest mode of the waves that double the cell, at q = (0, 1/2, 1), is 31 cm⁻¹, with 51% of its kinetic energy on F (28% on F2 and 23% on F1) and 43% on Cs. Under 40 cm⁻¹ the fit can be off by tens of cm⁻¹, and can hide a weak instability. A mode can be low because its atoms are heavy, so these shares needn't show which atom is held most loosely.", "A separate calculation of its harmonic spectrum, by frozen waves, found no imaginary mode at its own wavevectors."]}, "run_times": {"this_property": ["Drawing of randomly displaced supercells: 2 s on 4 vCPUs (AMD EPYC).", "r²SCAN single point, 78 runs: from 7 s (54 atoms, 4 k-points) to 1.9 min (90 atoms, 4 k-points) on 4 vCPUs, summing to 31 min.", "r²SCAN single point, 4 runs (90 atoms, 4 k-points): 11 to 36 s each on 16 vCPUs, summing to 78 s.", "r²SCAN DFPT permittivity and Born charges with their ground state (18 atoms, 50 k-points, further k-points of its own for the field's response): 17 s on 4 vCPUs (Intel Xeon 6975P-C).", "phono3py and FourPhonon, phonon Boltzmann transport with three-phonon scattering and randomly sampled four-phonon processes, after a fit of force constants to given forces (18 atoms, 441 three-phonon q-points): 4.1 min on 16 vCPUs (AMD EPYC).", "Together these used 3.5 vCPU-hours."]}}